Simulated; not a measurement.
{"formula": "CuSnF6", "space_group": "P-1", "property": "Bader charges", "method": {"name": "r²SCAN, with Bader's analysis of the density", "program": "our DFT code", "known_error": "In our tests on over 100 crystals, our DFT code's and VASP's mean charges of an element differed by 0.01 e in the median, and by about 0.3 e at most, in perchlorates, where our DFT code's match a calculation with all the electrons."}, "notes": ["A Bader charge is not an oxidation state: in a salt it's usually smaller, and in an alloy it also counts how the atoms share the space.", "Our own script averages the atoms' charges, and gives any maximum of the density on a bond between two like atoms of a non-metal or metalloid to those atoms.", "The values leave out spin–orbit coupling.", "The remaining notes are on the crystal's structure and ground state.", "r²SCAN can choose the wrong magnetic order, or give one to a crystal that really has none."], "caution": "The crystal's structure or ground state is in some doubt; see the notes after the results.", "structure": {"cell": {"a": 5.023, "b": 5.081, "c": 5.404, "alpha": 63.18, "beta": 89.67, "gamma": 62.08}, "sites": [["Cu", "1a", 0, 0, 0], ["Sn", "1f", 0.5, 0, 0.5], ["F", "2i", 0.1212, 0.1247, 0.2484], ["F", "2i", 0.2434, 0.1371, 0.7518], ["F", "2i", 0.4057, 0.4703, 0.2645]], "relaxed_in": "r²SCAN", "starting_structure": "a measured one from the Crystallography Open Database"}, "values": {"mean_charges_e": {"Cu": 1.49, "Sn": 2.86, "F": -0.72}, "mean_basin_volumes_Å3": {"Cu": 8.8, "Sn": 9.3, "F": 14.5}}, "ground_state": {"method": "r²SCAN", "program": "our DFT code", "energy_above_hull_meV_per_atom": 0, "magnetic_order": "antiferromagnetic"}, "notes_on_the_results": {"notes": ["The remaining notes are on the crystal's structure and ground state.", "Without a U, the gap in r²SCAN of a compound with moments on an open d shell can be several times too narrow."]}, "run_times": {"this_property": ["Our DFT code, r²SCAN single point with Bader charges (16 atoms, 192 k-points, spin-polarised): 1.7 min on 16 vCPUs (Intel Xeon)."]}}